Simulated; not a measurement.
{"formula": "ScPd9Zn2", "space_group": "P4/mmm", "property": "plasma frequency and Fermi velocity", "method": {"name": "r²SCAN", "program": "The DFT code and BoltzTraP2 26.3.1", "known_error": "In our tests on 28 metals, its plasma frequencies missed the measured ones by 13% in the median and were mostly too high, most of all in the magnets Fe and FeSn, at 1.7 and 2.6 times the measured."}, "notes": ["BoltzTraP2 interpolated the bands from 13685 irreducible k-points. The sums over the Fermi surface are at 300 K, without spin–orbit coupling. The plasma frequency is Drude's, unscreened. All electrons are taken to have one mean free path λ, which isn't calculated. Correlations that make electrons heavier are left out."], "values": {"plasma_frequency_eV": 4.4, "rms_fermi_velocity_1e5_m_per_s": 3.37, "resistivity_times_mean_free_path_1e-16_ohm_m2": 10.4, "lowest_plasma_frequency_eV": 3.79, "highest_plasma_frequency_eV": 4.67, "resistivity_times_mean_free_path_along_best_axis_1e-16_ohm_m2": 9.54, "resistivity_times_mean_free_path_along_worst_axis_1e-16_ohm_m2": 12.7}, "structure": {"cell": {"a": 3.904, "c": 11.764}, "sites": [["Sc", "1a", 0, 0, 0], ["Pd", "1c", 0.5, 0.5, 0], ["Pd", "2e", 0, 0.5, 0.5], ["Pd", "2h", 0.5, 0.5, 0.3346], ["Pd", "4i", 0, 0.5, 0.1724], ["Zn", "2g", 0, 0, 0.3401]], "relaxed_in": "r²SCAN", "starting_structure": "a calculated one from the Alexandria database"}, "ground_state": {"method": "r²SCAN", "program": "dft", "energy_above_hull_meV_per_atom": 46, "magnetic_order": "none"}, "notes_on_the_results": {"notes": ["The plasma frequency is 4.67 eV in the ab plane and 3.79 along c, with a root mean square of 4.40. On their own k-mesh, these sums have 0.97 states per eV and atom at the Fermi level.", "The resistivity times λ is 9.54 × 10⁻¹⁶ Ω m² in the ab plane and 12.7 along c, with a harmonic mean of 10.4."]}, "run_times": {"this_property": ["r²SCAN single point with band energies (12 atoms, 256 k-points, bands at 56 k-points): 40 s on 4 vCPUs (Intel Xeon).", "r²SCAN single point with band energies, 35 runs (12 atoms, 256 k-points): from 10 s (bands at 126 k-points) to 82 s (bands at 850 k-points) on 16 vCPUs, summing to 17 min.", "BoltzTraP2, band interpolation and Boltzmann transport, 5 runs (12 atoms, 9 bands): from 6 s (56 irreducible k-points) to 30 s (1,836 irreducible k-points) on 4 vCPUs (AMD EPYC), summing to 62 s.", "BoltzTraP2, band interpolation and Boltzmann transport, 2 runs (12 atoms, 9 bands): 2.2 min (5,100 irreducible k-points) and 17 min (13,685 irreducible k-points) on 32 vCPUs (Intel Xeon).", "Together these used 15 vCPU-hours."]}}